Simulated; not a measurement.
{"formula": "LaCu2O4", "space_group": "C2/c", "property": "effective masses", "method": {"name": "r²SCAN without spin–orbit coupling or phonons, as the bare bands' conductivity masses, averaged over each edge's carriers at 300 K", "program": "The DFT code and BoltzTraP2 26.3.1", "known_error": "We have no test on magnets or on bands as narrow as its holes', whose masses depend strongly on the functional, and whose real carriers often hop as small polarons."}, "notes": ["A carrier's mass is the harmonic mean over directions.", "The distance to the next band is the least at one k-point, among the states within 0.1 eV of the edge.", "The moments are held in their order, which a real crystal may have lost at 300 K. Another order, even of nearly the same energy, can halve or double a heavy mass.", "Coordinates of k are in the reciprocal axes of the conventional cell.", "The remaining notes are on the crystal's structure and ground state.", "r²SCAN can choose the wrong magnetic order, or give one to a crystal that really has none."], "caution": "Some of these results are doubtful; see the notes after them.", "structure": {"cell": {"a": 8.201, "b": 9.746, "c": 5.843, "beta": 133.87}, "sites": [["La", "4e", 0, 0.3754, 0.25], ["Cu", "4a", 0, 0, 0], ["Cu", "4c", 0.25, 0.25, 0], ["O", "8f", 0.1504, 0.1757, 0.1761], ["O", "8f", 0.2261, 0.4221, 0.1117]], "relaxed_in": "r²SCAN", "starting_structure": "a calculated one from the Materials Project"}, "values": {"electron_mass_mₑ": 1.2, "electron_masses_by_direction_mₑ": {"along b": 0.78, "at 17° from c": 0.88, "at 17° from the normal to the bc plane": 9.7}, "electron_density_of_states_mass_mₑ": 1.9, "effective_density_of_conduction_states_at_300_K_per_cm3": 6.5e+19, "conduction_bottom_at": "zone-boundary point k = (0, 1, 0)", "distance_to_the_next_conduction_band_of_its_spin_eV": 0.45, "hole_mass_mₑ": 4.4, "hole_masses_by_direction_mₑ": {"along b": 2.5, "normal to the bc plane": 5.7, "along c": 11}, "hole_density_of_states_mass_mₑ": 5.4, "effective_density_of_valence_states_at_300_K_per_cm3": 3.1e+20, "valence_top_at": "zone-boundary point k = (0.5, 0.5, −0.5)", "distance_to_the_next_valence_band_of_its_spin_eV": 0.71}, "ground_state": {"method": "r²SCAN", "program": "dft", "energy_above_hull_meV_per_atom": 0, "magnetic_order": "antiferromagnetic", "kind_of_order_is_decided_in_this_method": false}, "notes_on_the_results": {"notes": ["The gap of these bands, 0.40 eV, is well under HSE06's, 1.81, but HSE06 can overstate the gaps of such compounds, so either may be the nearer.", "The real crystal may be a metal, without these band edges.", "The remaining notes are on the crystal's structure and ground state.", "The magnetic order is undecided, since the lowest states are too close to rank with confidence.", "Without a U, the gap in r²SCAN of a compound with moments on an open d shell can be several times too narrow."]}, "run_times": {"this_property": ["r²SCAN single point with band energies, 5 runs (14 atoms, 252 k-points, spin-polarised): from 23 s (bands at 151 k-points) to 35 s (bands at 265 k-points) on 16 vCPUs (AMD EPYC), summing to 2.5 min.", "BoltzTraP2, band interpolation and Boltzmann transport (14 atoms, 6 bands, 681 irreducible k-points): 14 s on 4 vCPUs (AMD EPYC).", "Together these used 41 vCPU-minutes."]}}